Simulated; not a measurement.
{"formula": "HfNi4P2", "space_group": "P4_2/mnm", "property": "optical response and colour of a metal", "method": {"name": "r²SCAN", "program": "dft", "known_error": "In our tests on 21 metals, its reflectance near 633 nm missed the measured one by 4 percentage points in the median, but by 19 to 28 in copper, TiN and AuAl₂, and in an earlier test by 38 in VN."}, "notes": ["The spectrum is that of independent particles, without local fields or spin–orbit coupling. The free electrons' damping isn't calculated, but taken as 0.1 eV. The transitions between bands are smeared by 0.1 eV, and their lifetimes, which would smooth peaks and dips, are left out.", "A reflectance is a flat surface's at normal incidence, and the colour is that of its mirror reflection in daylight. They and ε are means over polarisations. The film is free-standing and has that mean ε, and the sunlight is AM1.5G. The sphere is far smaller than the wavelength, and a value for a range is a mean over photon energy.", "The lowest plasmon is taken as the first energy at which ε₁ rises through zero with an ε₂ under 2, or under 5 if that zero is sharp. The strongest peak of energy loss can lie far higher. Over 8 eV ε₁ often grazes zero, so the plasmon can be many eV wide, and another zero could have counted. Its energy hasn't been tested against measurement."], "structure": {"cell": {"a": 6.874, "c": 3.53}, "sites": [["Hf", "2a", 0, 0, 0], ["Ni", "8i", 0.1672, 0.5833, 0], ["P", "4f", 0.2805, 0.2805, 0]], "relaxed_in": "r²SCAN", "starting_structure": "a calculated one from the Materials Project"}, "values": {"unscreened_plasma_energy_of_free_electrons_eV": 3.43, "least_unscreened_plasma_energy_over_polarisations_eV": 3.32, "polarisation_of_plasmon_and_onset": "none, as they are those of the mean ε", "lowest_plasmon_eV": 20.62, "interband_onset_eV": null, "reflectance_percent": {"450 nm": 42, "550 nm": 41, "633 nm": 48, "650 nm": 51}, "permittivity_at_633_nm": {"ε1": -2.0, "ε2": 11}, "interband_ε2": {"0.5 eV": 80, "0.75 eV": 55, "1 eV": 38, "1.25 eV": 23, "1.5 eV": 20, "2 eV": 11, "3 eV": 11, "5 eV": 8.3}, "plasmonic_quality_−ε1/ε2_at_633_nm": 0.17, "colour_CIELAB": {"L*": 71, "a*": 3, "b*": 1, "C*": 3}, "sunlight_absorbed_by_an_opaque_piece_percent": 44, "daylight_through_a_10_nm_film_percent": 37, "width_of_hyperbolic_range_eV": 0.0, "absorption_of_a_small_sphere_in_water_um2_per_um3": {"400 to 700 nm": 18, "700 to 1350 nm": 6.3}, "mean_interband_ε2_from_800_to_2500_nm": 40}, "ground_state": {"method": "r²SCAN", "program": "dft", "energy_above_hull_meV_per_atom": 0, "magnetic_order": "none"}, "notes_on_the_results": {"notes": ["The DFT code found the electrons' ground state again for the spectrum, with its own PAW datasets, at the structure that an earlier build had relaxed. The spectrum's ε₁ includes, at each photon energy, the part from the empty bands above those that are summed, and from the atoms' cores where their datasets allow that.", "The free electrons' plasma energy is 3.43 eV (3.3 across c and 3.6 along c). The mean ε₁ first rises through zero at 2.06 eV, but with an ε₂ of 11 that is too damped to count as a plasmon. The lowest zero that is sharp, or has little loss, is the plasmon at 20.62 eV.", "The mean ε₂ of the transitions between bands is already over 1 at 0.3 eV, the lowest energy that is looked at, so no onset is given. A clear window, in which it stays under 1 just above the plasmon, is looked for only where the plasmon lies under 5 eV.", "The absorption of a small sphere of it in water has no strong, clear peak between 0.5 and 5 eV, but rises to 42 μm² per μm³ by 5 eV. The sphere's plasmon needs ε₁ near −3.5 and a small ε₂.", "From 7.51 eV to 7.89 eV, ε₁ is negative for one polarisation and positive for another, and that is the widest of several such stretches. But to count as hyperbolic it has to be larger in size than ε₂ in both, and no such range is 0.05 eV wide. Within that stretch it comes nearest at 7.64 eV, where ε is 1.1 + 8.3i across c and −0.70 + 7.0i along c."]}, "run_times": {"this_property": ["r²SCAN single point with independent-particle optics (14 atoms, 350 k-points, 106 empty bands, k·p interpolation between 175 of the k-points): 80 s on 16 vCPUs (Intel Xeon)."]}}